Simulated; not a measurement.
{"title": "A matched pair for the selective deposition of HfO₂: HfCl₄, with HexSH as the inhibitor, on W(110) and on SiO₂", "precursor": "HfCl₄ [hafnium tetrachloride]", "inhibitor": "HexSH [hexanethiol]", "co-reactant": "H₂O [water]", "series": ["Selective deposition: HfCl₄ [hafnium tetrachloride], after each inhibitor, on two surfaces. The first is bare W(110), and the second is amorphous SiO₂ with 4.1 OH per nm²"], "method": "Plane-wave PAW DFT, on periodic slabs. Learned potentials quenched any glass and proposed the poses and paths, and r²SCAN+rVV10 refined the lowest, so it gives the structures, bond lengths and charges. The other functionals' energies are single points on those structures, with hybrids only where the slab has a gap. A lower pose or path may exist, and only a few sorts of first reaction were searched. On a layer those were up to three sorts at what is left of the surface, and one attack on the inhibitor.", "known_errors": "Such calculations failed our test of whether they predict a measured selectivity. A kinetic rule, which we fixed beforehand, turned their energies into a call of growth on one surface, on the other, or with no selectivity. It was right for 22 of 50 published cases (44%), where always saying “no selectivity” is right for 25. Of the 25 selective cases it got 6 and had 3 backwards, and it called 9 of the other 25 selective. Where all the functionals agreed it was right for 19 of 38. On 24 further cases it got 11, as does that same guess. This tests the slabs, the energies and that rule together, and says nothing of any one energy's accuracy. The simpler comparisons of rates that are given here weren't tested themselves, and neither they nor the methods' agreement should be read as a forecast of whether or where a film grows. Each surface is one small, ideal patch, which is taken to stay as it is. A rate is that of the most reactive site that was found, however scarce, so a face with few such sites can seem as reactive as one with many. Steps, grain boundaries, dirt, later reactions, the precursor's decomposition in the gas and the growth of nuclei are left out, so a ratio of first steps' rates isn't a film's selectivity. This method's transition states missed our check against measurements: r²SCAN+rVV10 put 18 of 19, mostly of small molecules on silicon and metals, lower against the gas than experiments do, and was off by 0.38 eV on average (76% of their mean size, or 3.7 decades in a rate at 250 °C), and rev-vdW-DF2 by 0.30 eV (59%). A second check judged r²SCAN+rVV10's mean errors by pass marks that we fixed beforehand. Its measurements are mostly of small molecules, and its desorptions mostly of weakly bound ones, near 200 K. The 55 free-energy barriers to desorption from metals were 22% off, mostly too high, which passes, but is no better than guessing one value for all (rev-vdW-DF2 was 30% off, mostly too low, and misses). Without Au and Ag r²SCAN+rVV10's error is 32%, which would miss. The 31 on bare oxides and graphite were 18% off, which passes (rev-vdW-DF2 was 29% off, and misses). The 20 prefactors of desorption were 1.5 decades off, mostly too high, which only just passes, but is no better than guessing one value for all. The 16 free-energy barriers to a first reaction on metals were 26% off, mostly too low, which misses (rev-vdW-DF2 was 26% off, mostly too low, and misses). The 14 free-energy barriers to a layer's decomposition on metals were 51% off, mostly too high, which misses, and is no better than guessing one value for all (rev-vdW-DF2 was 50% off, and misses). The worst was four times too high, in a perfect layer that left its fragments no free site, and 3 more layers gave no value. The 10 chances that a precursor reacts at a collision were 4.2 decades off, too high in 8, which misses, and is no better than guessing one value for all (rev-vdW-DF2 was 4.0 decades off, too high in 8, and misses). About half of those references are our estimates from the dose that saturates a face, whereas the calculation is for its best site. The 12 chances that H₂ or CH₄ reacts at a collision with a metal were 1.6 decades off, too high in 12, which passes (rev-vdW-DF2 was 1.0 decades off, too high in 10, and passes). The 43 full layers' densities were 27% off, which misses. On metals the outcome was right for 42 of 43 molecules that react on heating, and 18 of 27 that leave whole, which misses. Another 5 of its slowest cases hadn't ended. No rate was checked for a precursor of Mo, Ru or Hf, on a native oxide, or for any precursor on a layer. The SiO₂ slab isn't in its lowest form. The values here count from the slab as it was prepared, unless they say otherwise.", "definitions": "Energies are electronic ones, in eV, with no zero-point term. A binding energy, a top and a reaction energy count from the surface and the molecule apart, and are negative where they lie lower. A reaction's top is its highest saddle, or what stands in for one, and its products may lie higher still. Its barrier is that top above the whole molecule's bound state, as it's given. No barrier was searched between that state and the gas or a path's start, so the desorption barrier is taken as the binding's size. A reaction's values are those of the site where its path was followed, and its product may lie lower at another. A table of the fastest reaction's rates takes each method's own fastest at each temperature. But on a layer each reaction's way in from the gas was followed too, and gives the top where it's the harder step. A layer's loss counts from the intact layer, with any co-reactant apart. It's that of one of the better-held molecules, so a weaker one may go sooner, and the last ones later. A method that has no value for it is given r²SCAN+rVV10's in the fates. Those and the uptakes are a freshly dosed layer's, before any co-reactant. A star marks what is bound to the surface, and ·H a molecule or ligand that has taken up a hydrogen.", "rates": {"about": "Rates are by transition-state theory, from each named method's energies on r²SCAN+rVV10's structures, with a value for each temperature. The spread is the range of the methods' logarithms. rev-vdW-DF2 and optB88-vdW are close kin, so their agreement shows little. Gases are ideal, with their translation, rigid rotation, symmetry number and spin. Calculated vibrations are r²SCAN+rVV10's harmonic ones, of the whole molecule and of the surface's light atoms that it engages. A small imaginary one counts as real, and any under 50 cm⁻¹ is raised to that. Vibrations from the clean face are r²SCAN+rVV10's harmonic ones for the same sort of state without the inhibitor, so they leave out any entropy that crowding takes. Estimated vibrations come from a rule of ours, which turns a gas's rigid motions into soft vibrations and is fitted to calculated ones, so their prefactors are only typical ones. On 919 calculated states, most of them outside that fit, it misses the free energy's thermal part by 12% on average (about 13-fold in a rate at 280 °C), and by far more with bulky ligands, so it's shifted to match a like calculated state where there is one. Every site is taken to cover 0.2 nm², to match the calculated one, to ignore its neighbours and to trap each molecule that strikes it while it's empty. Desorption follows from that by detailed balance. “At once” marks a constant over kT/h, about 10¹³ s⁻¹, where this theory fails and no spread is given. A reaction's rate is how fast an unreacted site is converted for good, if that were its only reaction. A product can fall back until its by-product leaves, or until a further step uses it up, which is assumed to take a second. Only the time that a site spends unreacted is counted, so a rate can exceed that step's. A reaction with no barrier, whose product lies below the bound molecule, is taken straight from the gas, with no wait as that molecule, so its rate is an upper limit. A layer's group that leaves as a molecule counts as lost only once it's in the gas. An H atom that splits off an arriving molecule on a metal is assumed not to return. The rate includes the wait for a molecule, so it can't exceed the collisions, and methods that all reach that limit may still differ on the barrier. Tunnelling, other conformers and a weakly bound molecule's free gliding are left out, so the spread isn't the whole error. These are single steps on an ideal face, and not rates of growth.", "celsius": [150, 250, 350], "pressures_Pa": {"precursor": 10, "inhibitor": 100, "co-reactant": 100}}, "surfaces": {"W(110)": {"is": "bare W(110)", "work_function_eV": {"r²SCAN+rVV10": 4.99}}, "SiO₂": {"is": "amorphous SiO₂ with 4.1 OH per nm²", "note": "This is one patch of 1.5 nm² of one glass, whose sites differ from each other and from other patches'. It has strained small rings, and hollows about 5 Å deep.", "slab's_band_edges_from_the_vacuum_eV": {"r²SCAN+rVV10": {"highest_filled": -8.15, "lowest_empty": -1.93}, "HSE06-D3(BJ)": {"highest_filled": -9.09, "lowest_empty": -1.75}}}}, "precursor_on_the_clean_surfaces": {"W(110)": {"cell": "1.13 nm², 64 atoms before the gas, 3×3 k-points and 510 eV", "whole_molecule": {"held_by": "4 bonds between its Hf and the face's W and 3 bonds between its Cl and the face's W", "shortest_distances_Å": {"its Hf to the face's W": 2.76, "its Cl to the face's W": 2.51}, "its_most_stretched_bond": "Hf–Cl, by 10%", "bader_charge_of_the_bound_molecule_e": -0.65, "binding_energy_eV": {"r²SCAN+rVV10": -3.09, "rev-vdW-DF2": -2.74, "optB88-vdW": -2.7, "spread": "0.39 eV (13%)"}, "vibrations": "calculated", "desorption": {"log10_prefactor_per_second_at_250_C": 17.4, "log10_rate_constant_per_second": {"r²SCAN+rVV10": [-18.1, -11.3, -6.7], "rev-vdW-DF2": [-14.0, -8.0, -3.9], "optB88-vdW": [-13.5, -7.6, -3.6], "spread": [4.6, 3.7, 3.1]}}}, "fastest_reaction_by_r²SCAN+rVV10_at_250_C": {"equation": "HfCl₄ → HfCl₃* + Cl*", "doubts": ["Some of these results are doubtful; see the notes after them."], "sort": "scission of its Hf–Cl bond", "lengths_at_its_top_Å": {"Hf–Cl, parting": 3.27}, "bader_charge_of_the_gas's_atoms_at_its_end_e": -1.16, "reaction_energy_eV": {"rev-vdW-DF2": -2.66, "optB88-vdW": -2.48}, "vibrations": "calculated", "log10_prefactor_per_second_at_250_C": 12.2, "notes_on_the_results": {"doubts": ["By r²SCAN+rVV10 at 250 °C its product mostly falls back, so its rate rests on the assumed further step, and would be higher if that is quicker, as when its parts move apart on the metal or one of them desorbs."]}}}, "SiO₂": {"cell": "1.45 nm², 101 atoms before the gas, 1×1 k-points and 540 eV", "whole_molecule": {"held_by": "2 bonds between its Hf and the face's O and 2 hydrogen bonds between its Cl and the face's H", "shortest_distances_Å": {"its Hf to the face's O": 2.32, "its Cl to the face's H": 2.36}, "its_most_stretched_bond": "Hf–Cl, by 6%", "bader_charge_of_the_bound_molecule_e": -0.04, "binding_energy_eV": {"r²SCAN+rVV10": -1.32, "rev-vdW-DF2": -1.03, "optB88-vdW": -1.28, "HSE06-D3(BJ)": -1.36, "ωB97M-V": -1.44, "spread": "0.41 eV (31%)"}, "vibrations": "calculated", "desorption": {"log10_prefactor_per_second_at_250_C": 17.4, "log10_rate_constant_per_second": {"r²SCAN+rVV10": [3.0, 5.7, 7.6], "rev-vdW-DF2": [6.4, 8.5, 9.9], "optB88-vdW": [3.5, 6.2, 8.0], "HSE06-D3(BJ)": [2.5, 5.4, 7.3], "ωB97M-V": [1.6, 4.6, 6.7], "spread": [4.8, 3.9, 3.2]}}}, "fastest_reaction_by_r²SCAN+rVV10_at_250_C": {"equation": "O–H* + HfCl₄ → O–HfCl₃* + HCl", "sort": "exchange of its Cl with the face's O–H", "lengths_at_its_top_Å": {"O–H, parting": 1.39, "H–Cl, forming": 1.43, "Hf–O, forming": 2.1}, "reaction_energy_with_the_by_product_in_the_gas_eV": {"r²SCAN+rVV10": -0.56, "rev-vdW-DF2": -0.43, "optB88-vdW": -0.59, "HSE06-D3(BJ)": -0.66, "ωB97M-V": -0.67, "spread": "0.24 eV (43%)"}, "desorption_barrier_of_the_by_product_eV": {"r²SCAN+rVV10": 0.5, "rev-vdW-DF2": 0.4, "optB88-vdW": 0.49, "HSE06-D3(BJ)": 0.43, "ωB97M-V": 0.49, "spread": "0.10 eV (20%)"}, "vibrations": "calculated", "log10_prefactor_per_second_at_250_C": 12.5}}}, "inhibitor_on_the_clean_surfaces": {"W(110)": {"cell": "1.13 nm², 64 atoms before the gas, 3×3 k-points and 510 eV", "whole_molecule": {"held_by": "2 bonds between its S and the face's W", "shortest_distances_Å": {"its S to the face's W": 2.42}, "bader_charge_of_the_bound_molecule_e": -0.26, "binding_energy_eV": {"r²SCAN+rVV10": -2.35, "rev-vdW-DF2": -2.02, "optB88-vdW": -2.01, "spread": "0.34 eV (14%)"}, "vibrations": "calculated", "desorption": {"log10_prefactor_per_second_at_250_C": 19.0, "log10_rate_constant_per_second": {"r²SCAN+rVV10": [-8.3, -3.1, 0.4], "rev-vdW-DF2": [-4.4, 0.1, 3.1], "optB88-vdW": [-4.3, 0.2, 3.2], "spread": [4.0, 3.3, 2.8]}}}, "fastest_reaction_by_r²SCAN+rVV10_at_250_C": {"equation": "HexSH → C₆H₁₃S* + H*, by S–H scission", "doubts": ["Some of these results are doubtful; see the notes after them."], "sort": "scission of its S–H bond", "bader_charge_of_the_gas's_atoms_at_its_end_e": -1.13, "vibrations": "calculated", "notes_on_the_results": {"doubts": ["No barrier was found on the path to its product, so its rate is an upper limit."]}}, "other_reactions": [{"equation": "HexSH → C₆H₁₃S* + H*, by C–H scission", "doubts": ["Some of these results are doubtful; see the notes after them."], "notes_on_the_results": {"doubts": ["Its reaction energy is that of a lower form of the product, to which no way was calculated."]}}]}, "SiO₂": {"cell": "1.45 nm², 101 atoms before the gas, 1×1 k-points and 540 eV", "whole_molecule": {"held_by": "2 hydrogen bonds between its S and the face's H", "shortest_distances_Å": {"its S to the face's H": 2.21}, "bader_charge_of_the_bound_molecule_e": 0.09, "binding_energy_eV": {"r²SCAN+rVV10": -1.04, "rev-vdW-DF2": -0.99, "optB88-vdW": -1.29, "HSE06-D3(BJ)": -1.16, "ωB97M-V": -1.05, "spread": "0.30 eV (29%)"}, "vibrations": "calculated", "desorption": {"log10_prefactor_per_second_at_250_C": 17.9, "log10_rate_constant_per_second": {"r²SCAN+rVV10": [6.9, 9.0, 10.4], "rev-vdW-DF2": [7.5, 9.6, 10.9], "optB88-vdW": [3.9, 6.6, 8.4], "HSE06-D3(BJ)": [5.4, 7.8, 9.4], "ωB97M-V": [6.8, 8.9, 10.4], "spread": [3.6, 3.0, 2.5]}}}, "fastest_reaction_by_r²SCAN+rVV10_at_250_C": {"equation": "OH* + HexSH → C₆H₁₃S* + H₂O", "sort": "condensation of its S–H with the face's O–H group", "lengths_at_its_top_Å": {"S–H, parting": 2.88, "Si–O, parting": 2.25, "H–O, forming": 0.98, "Si–S, forming": 2.16}, "reaction_energy_with_the_by_product_in_the_gas_eV": {"r²SCAN+rVV10": 0.34, "rev-vdW-DF2": 0.29, "optB88-vdW": 0.1, "HSE06-D3(BJ)": 0.15, "ωB97M-V": 0.29, "spread": "0.24 eV (71%)"}, "desorption_barrier_of_the_by_product_eV": {"r²SCAN+rVV10": 0.38, "rev-vdW-DF2": 0.35, "optB88-vdW": 0.39, "HSE06-D3(BJ)": 0.36, "ωB97M-V": 0.36, "spread": "0.04 eV (11%)"}, "vibrations": "calculated", "log10_prefactor_per_second_at_250_C": 12.3}, "other_reactions": [{"equation": "HexSH → C₆H₁₃S* + H*, by S–H scission, opening one of the face's Si–O bonds", "doubts": ["Some of these results are doubtful; see the notes after them."], "notes_on_the_results": {"doubts": ["At 250 °C its product mostly falls back.", "One of its bonds parts where no saddle was located, so its saddle is that of another stage.", "A path with a saddle 0.16 eV lower was passed over, for its poorer product or its other stages."]}}]}}, "inhibitor_layers": {"W(110)": {"form": "a layer of C₆H₁₃S from HexSH, held by S–W bonds (HexSH → C₆H₁₃S* + ½ H₂)", "molecules_in_the_cell": 9, "molecules_per_nm2": 6.1, "height_Å": 10.6, "bonds_to_the_face": {"S–W": {"for_each_molecule": 2.9, "mean_Å": 2.48}}, "share_of_the_face_hidden_from_above": 0.99, "widest_opening_from_above_Å": 0.3, "widest_opening_with_one_missing_Å": 3.1, "energy_of_adding_the_first_eV": {"rev-vdW-DF2": -2.76, "optB88-vdW": -2.78}, "loss_by_heat": {"equation": "C₆H₁₃S* → C₆H₁₃* + S*", "doubts": ["Some of these results are doubtful; see the notes after them."], "vibrations": "calculated and estimated", "notes_on_the_results": {"doubts": ["By r²SCAN+rVV10 at 250 °C its product mostly falls back, so its rate of crossing is an upper limit on its decomposing by this path.", "In C₆H₁₃S* → C₆H₁₃* + S* nothing was followed to the gas. Its products lie where the path ended, which may be far above their lowest places. So the molecule may decompose nearly as fast as it crosses that top.", "The layer is crowded, in that its weakest molecule gains 0.6 eV less than a lone one in r²SCAN+rVV10. Any one molecule's loss can relieve that, so a fast loss may only thin the layer."]}}, "loss_by_H₂O": {"equation": "C₆H₁₃S* + H₂O → HexSH + OH*", "doubts": ["Where a top has no imaginary vibration, its softest one is taken as the reaction's.", "Some of these results are doubtful; see the notes after them."], "note": "In r²SCAN+rVV10 its top is crossed far faster than this, and the rate is set by the escape of what leaves.", "reaction_energy_with_the_by_product_in_the_gas_eV": {"rev-vdW-DF2": 2.12, "optB88-vdW": 2.35}, "vibrations": "calculated", "notes_on_the_results": {"doubts": ["A stretch of its way has no located saddle, and a higher one may lie there.", "Its top has no imaginary vibration among the atoms that were moved, so it's very flat, or needs more of the face to move.", "Its saddle is very loose, or another motion's.", "This is of H₂O's binding. The face has rearranged under the bound molecule, in that 1 of its W–S bonds parted. The binding includes that, and no barrier to it was searched for.", "The layer is crowded, in that its weakest molecule gains 0.6 eV less than a lone one in r²SCAN+rVV10. Any one molecule's loss can relieve that, so a fast loss may only thin the layer."]}}}, "SiO₂": {"form": "a layer of C₆H₁₃S from HexSH, held by S–Si bonds, in place of some of the face's OH (HexSH + OH* → C₆H₁₃S* + H₂O)", "molecules_in_the_cell": 5, "molecules_per_nm2": 3.4, "height_Å": 5.7, "bonds_to_the_face": {"S–Si": {"for_each_molecule": 1.0, "mean_Å": 2.11}}, "share_of_the_face_hidden_from_above": 1.0, "widest_opening_from_above_Å": 0.2, "widest_opening_with_one_missing_Å": 3.3, "face's_protons_left_in_the_cell": {"O–H": 1}, "energy_of_adding_the_first_eV": {"r²SCAN+rVV10": -0.01, "rev-vdW-DF2": -0.03, "optB88-vdW": -0.29, "HSE06-D3(BJ)": -0.21, "ωB97M-V": -0.08, "spread": "0.28 eV"}, "notes_on_the_results": {"doubts": ["By r²SCAN+rVV10 this form wouldn't be taken up in 100 s at 100 Pa and then stay for a second, between 100 and 300 °C, so the layer may not form.", "At 200 °C, with the inhibitor at 100 Pa and what it gives off at 0.1 Pa, this layer's free energy is about 1.2 eV a cell above that of a layer of 1 molecule, by r²SCAN+rVV10 and a lone molecule's thermal terms. So it would fill only with more of the inhibitor, or less of that gas."]}}}, "precursor_on_a_full_layer": {"W(110)": {"note": "These take the layer as given, though r²SCAN+rVV10 doesn't show it to stay at 150 or 250 or 350 °C.", "whole_molecule": {"held_by": "no bond or hydrogen bond, going by distances", "shortest_distances_Å": {"its Hf to an inhibitor's H": 2.91}, "height_of_its_Hf_above_the_undisturbed_layer's_highest_heavy_atom_Å": 3.6, "bader_charge_of_the_bound_molecule_e": -0.08, "binding_energy_eV": {"r²SCAN+rVV10": -0.27, "rev-vdW-DF2": -0.2, "optB88-vdW": -0.33, "spread": "0.13 eV (48%)"}, "vibrations": "estimated", "desorption": {"log10_rate_constant_per_second": {"r²SCAN+rVV10": ["at once", "at once", "at once"], "rev-vdW-DF2": ["at once", "at once", "at once"], "optB88-vdW": ["at once", "at once", "at once"]}}}, "fastest_reaction_by_r²SCAN+rVV10_at_250_C": {"equation": "[C₆H₁₃S]* + HfCl₄ → Cl* + [C₆H₁₃S]HfCl₃, where the inhibitor's group is in square brackets", "doubts": ["Its way in between the inhibitors wasn't followed all the way from the gas, and may have a higher point.", "Some of these results are doubtful; see the notes after them."], "sort": "an attack at the S that anchors the inhibitor, with a ligand going to the face's W", "lengths_at_its_top_Å": {"Hf–Cl, parting": 3.89, "Hf–S, forming": 2.72}, "reaction_energy_with_the_by_product_in_the_gas_eV": {"r²SCAN+rVV10": 1.62, "rev-vdW-DF2": 1.44, "optB88-vdW": 1.66, "spread": "0.22 eV (14%)"}, "vibrations": "estimated", "log10_prefactor_per_second_at_250_C": 11.3, "notes_on_the_results": {"doubts": ["Its saddle wasn't followed down to the reactants and the products.", "The surface without what leaves was built afresh from the undisturbed layer, which gave a lower form than the search's own. No path to that form was searched.", "In the learned potential its products didn't keep the equation's bonds while they lay together on the surface, so only their energy apart is given."]}}}, "SiO₂": "It wasn't calculated, since this layer isn't shown to stay at any of these temperatures, by any of the methods."}, "precursor_on_a_layer_with_one_molecule_missing": {"W(110)": {"note": "These take the layer as given, though r²SCAN+rVV10 doesn't show it to stay at 150 or 250 or 350 °C.", "whole_molecule": {"held_by": "no bond or hydrogen bond, going by distances", "shortest_distances_Å": {"its Hf to an inhibitor's H": 3.23}, "height_of_its_Hf_above_the_undisturbed_layer's_highest_heavy_atom_Å": 1.9, "bader_charge_of_the_bound_molecule_e": -0.07, "binding_energy_eV": {"r²SCAN+rVV10": -0.47, "rev-vdW-DF2": -0.44, "optB88-vdW": -0.65, "spread": "0.21 eV (45%)"}, "vibrations": "estimated", "desorption": {"log10_prefactor_per_second_at_250_C": 16.5, "log10_rate_constant_per_second": {"r²SCAN+rVV10": [12.2, 13.0, "at once"], "rev-vdW-DF2": [12.6, "at once", "at once"], "optB88-vdW": [10.1, 11.3, 12.1], "spread": [2.5, null, null]}}}, "notes_on_the_results": {"doubts": ["The search met a form of the layer that lies 0.29 eV below the one that it was given, and its energies count from that."]}}, "SiO₂": "It wasn't calculated, since this layer isn't shown to stay at any of these temperatures, by any of the methods."}, "comparison": {"about": "These are calculated steps on ideal slabs, and no forecast of whether or where a film grows, even where the methods agree. A rule that we built on such steps called 22 of 50 published cases of selective deposition rightly (44%), where always saying “no selectivity” gets 25. What follows comes from the same states as the rates above. The precursor's uptake is how often an empty site gains it for at least a second. Where the bound molecule stays that long, every collision is assumed to count, less any that a calculated saddle before that state turns back. Otherwise it's the collisions times the chance of its likeliest reaction that leaves its central atom there. It has a range where a product can fall back or carry that atom off, or where the whole molecule, if it ignored its neighbours, would fill most sites but leaves within a second, as the further step that uses that state up takes a second or no time. Where r²SCAN+rVV10 has a by-product leave within that second, its calculated exit is the further step, and gives no range. By our own criterion the inhibitor stays where a lone molecule takes the layer's form within 100 s at 100 Pa, and then can't return to the gas within a second. A form that loses an H to a metal, or an acidic one to a bare metallic nitride's N or a metal's adsorbed O (whose hop to the metal is assumed), stays instead unless it's over 0.2 eV uphill in free energy, with that H adsorbed or gone as H₂ at 0.1 Pa, and always where we lack the H's energy. The layer is then taken to be complete, unless heat removes one of its molecules, or takes one over the top of a scission on a metal (other than a β hydrogen's), within a second, which may only thin it, and the precursor then has no rate. Nor has it where a form that wouldn't last crosses such a top, or loses one of two fragments other than H, sooner than it returns to the gas. Otherwise, where no form stays the surface is taken to be clean, though a few molecules may still break there, and where only another form does, whose layer wasn't calculated, the precursor has no rate. A layer is full by our own cut-off on what a further molecule gains, and a missing molecule's site is as it was before the inhibitor came. Further bonds, cross-links and reactions of a molecule's leftover ligands are left out, and only a few sorts of loss were searched. A form that has given off a by-product is assumed not to return, though on a hydroxylated oxide it might, by taking a neighbouring OH's proton.", "the_inhibitor's_fate": {"W(110)": {"r²SCAN+rVV10": ["thins or decomposes", "thins or decomposes", "thins or decomposes"], "rev-vdW-DF2": ["thins or decomposes", "thins or decomposes", "thins or decomposes"], "optB88-vdW": ["thins or decomposes", "thins or decomposes", "thins or decomposes"]}, "SiO₂": {"r²SCAN+rVV10": ["reacts too slowly to stay", "reacts too slowly to stay", "reacts too slowly to stay"], "rev-vdW-DF2": ["reacts too slowly to stay", "reacts too slowly to stay", "reacts too slowly to stay"], "optB88-vdW": ["reacts too slowly to stay", "reacts too slowly to stay", "reacts too slowly to stay"], "HSE06-D3(BJ)": ["reacts too slowly to stay", "reacts too slowly to stay", "reacts too slowly to stay"], "ωB97M-V": ["reacts too slowly to stay", "reacts too slowly to stay", "reacts too slowly to stay"]}}, "log10_of_the_precursor's_uptake_on_W(110)_over_that_on_SiO₂": {"without the inhibitor": {"r²SCAN+rVV10": [0.0, 0.0, 0.0], "rev-vdW-DF2": [0.1, 0.4, 1.0], "optB88-vdW": [0.0, 0.0, 0.1], "spread": [0.1, 0.4, 1.0]}}, "at_250_C": {"without the inhibitor": "By r²SCAN+rVV10, on W(110) the precursor binds by 3.1 eV and stays, and is assumed to be taken up at every collision, which is an upper limit, as any barrier on its way in is left out. On SiO₂ the precursor is taken up by reacting (O–H* + HfCl₄ → O–HfCl₃* + HCl), at about 10^4 s⁻¹. Its calculated uptake is within tenfold on the two by all 3 methods. It's over 1 s⁻¹ on both by all 3 methods."}}}